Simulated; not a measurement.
{"formula": "Zr2NiSiP", "space_group": "P6_3/mmc", "property": "relaxed structure and formation energy", "method": {"name": "r²SCAN", "program": "dft", "known_error": "On compounds other than oxides and halides in our tests, it missed measured formation enthalpies by 0.06 eV per atom and volumes by 1.6% on average. Its competing phases and elements may have used any of our builds. Put on one zero, their energies agreed within 0.13 meV per atom in nine of ten, but about one magnetic run in fifty ended in another state."}, "notes": ["A learned potential took the relaxation's first steps, and DFT finished it. No distortion of lower symmetry was looked for, except any that an order of spins or orbitals brings, so the crystal may be unstable against one.", "The hull is built from a list of measured and predicted phases of these elements, in the same method. Most of those were relaxed by a learned potential and then loosely by DFT, which in a few left the potential's cell as it was.", "In our tests the cohesive energies of 22 transition metals missed by 0.4 eV per atom on average, and a compound carries its elements' errors in proportion.", "The states at the Fermi level are averaged over about 0.1 eV.", "Our list of phases has no other structure of this formula, so none was compared."], "structure": {"cell": {"a": 3.853, "c": 12.909}, "sites": [["Zr", "4f", "1/3", "2/3", 0.6116], ["Ni", "2b", 0, 0, 0.25], ["Si", "2c", "1/3", "2/3", 0.25], ["P", "2a", 0, 0, 0]], "relaxed_in": "r²SCAN", "before_relaxation": {"source": "a calculated one, made by putting other elements into a structure from the Materials Project or the Crystallography Open Database and relaxing it with the learned potential PET-OMat", "space_group": "P6_3/mmc", "cell": {"a": 3.856, "c": 12.917}, "sites": [["Zr", "4f", "1/3", "2/3", 0.6098], ["Ni", "2b", 0, 0, 0.25], ["Si", "2c", "1/3", "2/3", 0.25], ["P", "2a", 0, 0, 0]]}}, "values": {"formation_energy_eV_per_atom": -1.172, "energy_above_hull_meV_per_atom": 18, "cohesive_energy_eV_per_atom": 5.99, "band_gap_eV": 0.0, "states_at_fermi_level_per_eV_per_atom": 0.5, "unenhanced_sommerfeld_coefficient_mJ_per_K2_per_mol_of_atoms": 1.18, "density_g_per_cm3": 6.01, "volume_Å3_per_atom": 16.6, "magnetic_order": "none", "dimensions_of_bonding": 3, "is_polar": false, "nearest_neighbours_Å": {"Ni–Si": 2.22, "Zr–P": 2.65}, "neighbours": {"Zr": "3 P at 2.65 Å, 3 Si at 2.85 Å, 3 Ni at 2.85 Å and 4 Zr (1 at 3.57 and 3 at 3.64 Å)", "Ni": "3 Si at 2.22 Å and 6 Zr at 2.85 Å", "Si": "3 Ni at 2.22 Å and 6 Zr at 2.85 Å", "P": "6 Zr at 2.65 Å [PZr₆ octahedron, angles 87 to 93°]"}, "shortest_distances_of_other_pairs_Å": {"Ni–Ni": 3.85, "Si–Si": 3.85}, "lowest_mixture_of_other_formulas": [{"formula": "Zr2NiP2", "space_group": "P6_3/mmc", "share_of_atoms": 0.5, "formation_energy_eV_per_atom": -1.42, "structure_is_from": "the Materials Project"}, {"formula": "Zr2NiSi2", "space_group": "C2/m", "share_of_atoms": 0.5, "formation_energy_eV_per_atom": -0.961, "structure_is_by_analogy": true}], "energy_above_that_mixture_meV_per_atom": 18}, "notes_on_the_results": {"notes": ["Through its 3 P, Zr shares edges with 3 Zr, and corners with 9 Zr (Zr–P–Zr 93 to 180°). That count leaves out Ni and Si.", "The formation energy is relative to ω-Zr (lower in r²SCAN than its usual form), ferromagnetic fcc Ni, diamond Si and black P (measured enthalpies usually start from red P or else from white P, which lies higher).", "No lower state came from starting with parallel or opposed spins."]}, "run_times": {"relaxation_and_ground_state": ["r²SCAN single point, 9 runs (10 atoms): from 5 s (243 k-points, light settings) to 15 s (243 k-points, spin-polarised, light settings) on 4 vCPUs (AMD EPYC), summing to 85 s.", "r²SCAN single point, 3 runs (20 atoms, spin-polarised, light settings): from 14 s (162 k-points) to 15 s (150 k-points) on 16 vCPUs (AMD EPYC), summing to 44 s.", "r²SCAN relaxation (10 atoms, 300 k-points, 5 steps): 10 s on 4 vCPUs (AMD EPYC).", "r²SCAN relaxation (10 atoms, 676 k-points, 4 steps): 12 s on 16 vCPUs (Intel Xeon).", "r²SCAN single point with band energies (10 atoms, 300 k-points, bands at 123 k-points): 9 s on 16 vCPUs (AMD EPYC).", "Together these used 24 vCPU-minutes."]}}